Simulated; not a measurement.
{"defect": "interstitial H", "place": "2.7 Å into the amorphous Al₂O₃ from interface 1, ZnO(11-20) under amorphous Al₂O₃", "stack": "amorphous Al₂O₃ on ZnO(11-20)", "series": ["interstitial H in a stack of amorphous Al₂O₃ on ZnO(11-20), by its depth at interface 1, ZnO(11-20) under amorphous Al₂O₃"], "model": "The clean cell has 253 atoms and is 11.2 × 10.4 Å in the plane. It repeats 13 Å of ZnO and 12 Å of amorphous Al₂O₃, with no vacuum. The periodic stack has 13 Å of ZnO(11-20), at its own lattice, and 12 Å of amorphous Al₂O₃, with two abrupt interfaces and no hydrogen. The glass was melted and quenched between the crystal's faces, with springs to keep the crystal whole, on the learned potential NEP89, and then annealed on the learned potential PET-MAD, while a restraint kept the layers from polarising along the normal. This one was chosen from 8 that r²SCAN relaxed, by their energies, gaps, built-in fields and odd coordinations. r²SCAN aged it by keeping whichever of 210 local disturbances lowered it without ordering the glass further, and relaxed its atoms and its period. One that lowered it by 0.3 eV, at rough settings, wasn't kept. It is one model of many possible local structures. The disorder of so small a cell leaves a built-in field of about 0.7 V/nm in the film, in HSE06, which shifts its levels with depth.", "method": "Plane-wave PAW DFT in our DFT code, with waves that fade out about a cutoff of 510 eV and end at 561, the one k-point (¼, ¼, ¼) and 0.01 eV of Gaussian smearing. The meta-GGA r²SCAN and the screened hybrid HSE06 each relaxed all the atoms, at a fixed lattice. The learned potential PET-MAD, which knows no charge, relaxed 70 starts near this site and proposed 32 forms. Rough neutral single points, and then the relaxed states' orbitals, suggested which charges could be stable with the Fermi level between about -0.1 and 4.1 eV on HSE06's scale below. No charge past ±4 was tried, nor past ±2 in a cell that differs from the clean one only by an O atom or an added H. r²SCAN relaxed the likeliest forms, and some that were built by rule, with the charge +1, 0 or −1. In each charge that it held, it also relaxed any new form among the lowest two that another learned potential found from those forms and 32 or more distortions. That search had two rounds, whose starts and forms are counted together, repeats included. The second had more and other distortions, and handed up to twice as many forms to r²SCAN. HSE06 relaxed the lowest of them and further starts, with the charge +1, 0 or −1. Each charge's lowest state was then solved again, in every functional, with a free spin and a search for lower electronic states. A charge counts only if it stays at the defect. Its periodic images are removed by this study's own solution of Komsa and Pasquarello's model, with a Gaussian charge and a fitted dipole between layers of calculated permittivity, lined up at the far atoms. As a check, HSE06 relaxed each state again in a cell of twice the area, without that search. A layer's band edges are calculated apart, in the same functional on a k-mesh, and lined up by the potential at its inner atoms. They are the bulk material's, and lack a thin layer's confinement, though a monolayer's are those of the lone sheet. A crystal's have r²SCAN's shift from spin–orbit coupling, which nothing else has, and a glass's lie in the tails of its bands. No energy has vibrations or temperature.", "known_errors": "Against 10 measured levels of dangling bonds at Si and SiC under SiO₂, HSE06 was 0.58 eV off on average (28% of the gap). That failed our check, as it did no better between like cases than predicting no change. On Si its +1/0 levels were on average 0.31 eV too low (28%), and its 0/−1 levels 0.13 eV too high (12%). On SiC those of a C adatom over a second-layer C, which may not be the measured centre, were 2.01 eV too high (62%). Against 46 measured levels of main-group defects in bulk crystals, placed in the middle of such stacks' channels, HSE06 gave a value for 43, and was 0.13 eV off on average (7% of the gap). That missed our marks, but beat predicting no change between like cases. Against 24 measured levels of transition metals placed likewise, HSE06 was 0.18 eV off on average (13% of the gap). That passed our check. Against 9 measured levels in insulators, which are less surely assigned, HSE06 gave a value for 7, and was 0.54 eV off on average (8% of the insulator's calculated gap), mostly too low. That missed our marks, but beat predicting no change between like cases. Against 36 measured valence offsets at insulators, HSE06 was 0.73 eV off on average (36% of their size), mostly too low. That missed our marks, but beat predicting no change between like cases. HSE06's isotropic hyperfine couplings were a median of 22% from 9 measured ones. That missed our marks, but beat predicting no change between like cases. This stack's HSE06 barrier for holes from ZnO into amorphous Al₂O₃, as a mean over its interfaces, is 0.93 eV (85%) under the median of 2 laboratories' measurements. A 4×4 k-mesh moved r²SCAN's formation energies of seven defects by up to 0.03 eV (about 1%) in a stack on Si that is 12 Å wide, and a Si vacancy's by 0.18 eV (about 5%) in one of 11 Å. The search for forms had one round unless the method says two, and it can miss a lower one, above all in a glass. After one round, a harder search put some charge over 0.1 eV lower in r²SCAN in 18 of 70 random defects, by 0.55 eV on average (19% of those formation energies) and up to 1.3. After two, a third round did so in 8 of 50 others, by 0.47 eV on average (23% of those formation energies) and up to 1.0. A state with fewer than two unpaired electrons had our DFT code's light search for lower electronic states, and its standard one lowered none of 180 such states. In 139 defects, VASP's r²SCAN levels on the same structures differed by 0.02 eV on average (0.8% of the first layer's HSE06 gap).", "notes": ["A cell of twice the area moves HSE06's energy of charge +1 by +0.29 eV and 0 by +0.16 eV, so the values aren't converged to better than that.", "In a cell of twice the area, charge +1 relaxed to other bonds, which is part of its change there.", "The defect may have further levels in its own layer's wider gap, since a charge whose orbital lies in the bands of ZnO can't be kept on it here.", "In HSE06 the valence band of amorphous Al₂O₃ reaches into the gap of ZnO, to 0.10 eV, so a level or a Fermi level under that lies in that band.", "At a level outside the gap of ZnO, one of the two charges would in time give its carrier to those bands. It stays at the defect here, since this thin cell's gap is wider or its own atoms hold it.", "In the cell of twice the area, the stack rearranged far from the defect in charge −1, so that gives no check."], "conventions": "Edges, levels and orbitals count from each functional's own valence edge of ZnO, where that layer comes nearest to the defect. A formation energy has the Fermi level there, and exchanges atoms with H₂ molecules. Atoms keep their numbers in the clean stack. The near atoms' places count from the defect's centre, with z across the layers. Each is at its periodic image nearest that, so a bond may cross the cell's edge. An IAO charge is an atom's charge in our DFT code's intrinsic atomic orbitals. A distortion includes any shift of whole layers against each other, which so small a cell can exaggerate.", "band_edges_eV": {"HSE06": {"ZnO": {"valence": 0.0, "conduction": 2.52}, "amorphous Al₂O₃": {"valence": 0.1, "conduction": 5.53}}, "HISS": {"ZnO": {"valence": 0.0, "conduction": 3.44}, "amorphous Al₂O₃": {"valence": 0.01, "conduction": 6.52}}, "TASK": {"ZnO": {"valence": 0.0, "conduction": 2.21}, "amorphous Al₂O₃": {"valence": -0.11, "conduction": 6.01}}, "r²SCAN": {"ZnO": {"valence": 0.0, "conduction": 1.24}, "amorphous Al₂O₃": {"valence": -0.02, "conduction": 4.36}}, "G₀W₀ from HSE06, in the bulk crystal, on HSE06's scale, with no like correction to the defect's levels": {"known_error": "G₀W₀'s edges aren't shown to be better than the hybrids'. It has no vertex terms or vibrations, its gap of Si is 1.41 eV, or 26% over the 1.12 measured at room temperature, and a start from r²SCAN made seven crystals' gaps 6 to 15% narrower.", "ZnO": {"valence": -1.18, "conduction": 2.63}}}, "lowest held charges as the Fermi level rises through the gap of ZnO": {"HSE06": ["+1"], "HISS": ["+1"], "TASK": ["+1"], "r²SCAN": ["+1"]}, "charge_transition_levels": [{"charges": "+1/0", "eV": {"HSE06": 6.29, "HISS": 6.99, "TASK": 5.29, "r²SCAN": 5.05}, "against ZnO": {"over the conduction edge": ["HSE06", "HISS", "TASK", "r²SCAN"]}, "in_HSE06": {"both_charges_can_be_the_lowest": false, "mass_weighted_distortion_angstrom_root_u": 10.5, "note": "The two charges differ in their bonds, so the distortion and any relaxation energy include that rebonding, which may have a barrier.", "from the edges of ZnO, eV": {"over_valence": 6.29, "under_conduction": -3.77}, "from the edges of amorphous Al₂O₃, eV": {"over_valence": 6.19, "under_conduction": -0.76}, "eV in a cell of twice the area": 6.16}}, {"charges": "+1/−1", "eV": {"HSE06": 3.75, "HISS": 4.36, "TASK": 2.78, "r²SCAN": 2.73}, "against ZnO": {"over the conduction edge": ["HSE06", "HISS", "TASK", "r²SCAN"]}, "in_HSE06": {"both_charges_can_be_the_lowest": true, "note": "The two charges differ in their bonds, so the distortion and any relaxation energy include that rebonding, which may have a barrier.", "from the edges of ZnO, eV": {"over_valence": 3.75, "under_conduction": -1.23}, "from the edges of amorphous Al₂O₃, eV": {"over_valence": 3.66, "under_conduction": 1.78}}}, {"charges": "0/−1", "eV": {"HSE06": 1.21, "HISS": 1.74, "TASK": 0.27, "r²SCAN": 0.4}, "against ZnO": {"in the gap": ["HSE06", "HISS", "TASK", "r²SCAN"]}, "in_HSE06": {"both_charges_can_be_the_lowest": false, "note": "The two charges differ in their bonds, so the distortion and any relaxation energy include that rebonding, which may have a barrier.", "from the edges of ZnO, eV": {"over_valence": 1.21, "under_conduction": 1.31}, "from the edges of amorphous Al₂O₃, eV": {"over_valence": 1.12, "under_conduction": 4.32}, "at the fixed atoms of charge 0": {"vertical_level_eV": 3.07, "relaxation_energy_eV": 1.86}}}], "U = E(q+1) + E(q−1) − 2E(q), in eV, by q": {"0": {"HSE06": -5.08, "HISS": -5.25, "TASK": -5.03, "r²SCAN": -4.65}}, "charge_states": [{"charge": "+1", "formation_energy_eV": {"HSE06": -3.74, "HISS": -4.25, "r²SCAN": -2.65}, "in_HSE06": {"net_spin_moment_mu_B": 0, "atoms": [{"atom": "H254", "bonds_angstrom": {"O127": 1.013}, "iao_charge": 0.39}, {"atom": "O127", "bonds_angstrom": {"H254": 1.013, "Al155": 1.767, "Al148": 1.832}, "bond_angles_degrees": [114.0, 120.5, 122.5], "iao_charge": -0.8, "iao_charge_in_the_clean_stack": -0.88}, {"atom": "Al131", "bonds_angstrom": {"O248": 1.795, "O221": 1.81, "O180": 1.818, "O185": 1.9, "O186": 1.943}, "iao_charge": 1.33, "iao_charge_in_the_clean_stack": 1.33}, {"atom": "Al142", "bonds_angstrom": {"O224": 1.688, "O207": 1.759, "O119": 1.818, "O223": 1.822}, "bond_angles_degrees": [83.9, 96.7, 104.6, 110.2, 123.3, 140.3], "iao_charge": 1.37, "iao_charge_in_the_clean_stack": 1.33}, {"atom": "O200", "bonds_angstrom": {"Al170": 1.779, "Al145": 1.889, "Al144": 1.916}, "bond_angles_degrees": [88.9, 98.7, 122.8], "iao_charge": -0.89, "iao_charge_in_the_clean_stack": -0.89}, {"atom": "Al155", "bonds_angstrom": {"O119": 1.735, "O186": 1.763, "O127": 1.767, "O230": 1.807}, "bond_angles_degrees": [92.4, 102.9, 106.7, 110.2, 113.4, 129.7], "iao_charge": 1.39, "iao_charge_in_the_clean_stack": 1.33}, {"atom": "O219", "bonds_angstrom": {"Al151": 1.71, "Al132": 1.716}, "bond_angles_degrees": [125.3], "iao_charge": -0.94, "iao_charge_in_the_clean_stack": -0.89}, {"atom": "Al170", "bonds_angstrom": {"O207": 1.753, "O212": 1.764, "O200": 1.779, "O180": 1.785}, "bond_angles_degrees": [97.5, 100.4, 100.9, 104.9, 107.6, 142.6], "iao_charge": 1.29, "iao_charge_in_the_clean_stack": 1.27}], "new_bonds_angstrom": {"O127–H254": 1.01, "Al130–O220": 1.98, "Al131–O185": 1.9, "Al136–O188": 2.02, "Al144–O200": 1.92, "Al148–O221": 1.87, "Al156–O190": 2.21, "Al165–O234": 2.03, "Al168–O244": 2.1}, "broken_bonds_angstrom": {"O127–Al131": 3.34, "Al142–O200": 3.09, "Al155–O219": 2.66, "Al170–O221": 2.32, "Al175–O207": 2.75, "Al175–O240": 2.74}, "largest_move_of_a_host_atom_angstrom": {"within 5 Å": 0.99, "beyond": 0.71}, "included_correction_for_periodic_images_eV": 0.08, "near_atoms_angstrom": {"Al157": [-1.05, -0.13, -1.79], "O187": [0.47, -1.08, -1.89], "O127": [2.0, 0.43, 1.01], "O232": [-2.23, 0.13, -0.48], "H254": [2.13, 1.04, 0.21], "Al131": [-0.36, -1.71, 2.02], "O128": [-0.58, 1.51, -2.15], "O224": [-1.09, 2.45, 0.53], "O186": [0.28, -0.06, 2.82], "O180": [-0.76, -2.71, 0.56], "Al155": [1.4, 1.25, 2.45], "O221": [1.41, -2.08, 1.89], "Al177": [-2.62, 1.75, 0.33], "O206": [2.18, 2.22, -0.75], "Al150": [0.9, 2.44, -1.91], "O248": [-1.97, -0.99, 2.38], "Al148": [2.84, -1.2, 1.09], "O119": [0.5, 2.73, 2.59], "O212": [1.71, -3.53, -0.53], "Al170": [0.55, -3.91, 0.75], "Al142": [-0.48, 3.73, 1.44], "O185": [-0.48, -3.21, 3.18], "Al151": [3.41, 3.13, 0.11], "O219": [3.01, 3.26, 1.76], "O230": [2.64, 1.41, 3.76], "Al144": [1.4, -3.32, 3.35], "O207": [-0.29, 5.04, 0.28], "O200": [1.71, -4.56, 1.92], "Al145": [3.08, -4.34, 0.65], "O223": [-1.28, 4.35, 2.95], "Al132": [3.82, 4.25, 2.9]}}, "change of HSE06's formation energy in a cell of twice the area, eV": 0.29, "higher_forms_without_the_electronic_search": {"r²SCAN": [{"eV_higher": 0.47, "net_spin_moment_mu_B": 0, "new_bonds_angstrom": {"O127–H254": 1.02, "Al148–O221": 2.03, "Al178–O215": 2.08}, "broken_bonds_angstrom": {"Al140–O215": 2.82}}, {"eV_higher": 0.51, "net_spin_moment_mu_B": 0, "new_bonds_angstrom": {"O127–H254": 1.0}, "broken_bonds_angstrom": {"O127–Al155": 2.93}}, {"eV_higher": 1.39, "net_spin_moment_mu_B": 0, "new_bonds_angstrom": {"O180–H254": 0.98}, "broken_bonds_angstrom": {"Al176–O207": 2.66}}, {"eV_higher": 1.44, "net_spin_moment_mu_B": 0, "new_bonds_angstrom": {"O180–H254": 0.98}, "broken_bonds_angstrom": {"Al135–O184": 2.86, "Al175–O180": 2.84, "Al176–O207": 2.75}}, {"eV_higher": 1.85, "net_spin_moment_mu_B": 0, "new_bonds_angstrom": {"O184–H254": 0.99}, "broken_bonds_angstrom": {"Al135–O184": 2.37}}]}}, {"charge": "0", "formation_energy_eV": {"HSE06": 2.55, "HISS": 2.74, "r²SCAN": 2.4}, "in_HSE06": {"net_spin_moment_mu_B": 1, "atoms": [{"atom": "H254", "bonds_angstrom": {"Al131": 1.629, "Al157": 1.853}, "bond_angles_degrees": [124.2], "iao_charge": -0.25}, {"atom": "O127", "bonds_angstrom": {"Al155": 1.791, "Al148": 1.804}, "bond_angles_degrees": [141.5], "iao_charge": -0.5, "iao_charge_in_the_clean_stack": -0.88}, {"atom": "Al131", "bonds_angstrom": {"H254": 1.629, "O248": 1.82, "O180": 1.83, "O221": 1.894, "O186": 1.955}, "iao_charge": 1.19, "iao_charge_in_the_clean_stack": 1.33}, {"atom": "Al142", "bonds_angstrom": {"O224": 1.703, "O207": 1.763, "O223": 1.797, "O119": 1.831}, "bond_angles_degrees": [82.5, 99.0, 106.5, 108.8, 120.6, 139.4], "iao_charge": 1.37, "iao_charge_in_the_clean_stack": 1.33}, {"atom": "O200", "bonds_angstrom": {"Al170": 1.807, "Al145": 1.844, "Al144": 1.892}, "bond_angles_degrees": [89.0, 91.8, 127.7], "iao_charge": -0.9, "iao_charge_in_the_clean_stack": -0.89}, {"atom": "Al175", "bonds_angstrom": {"O244": 1.812, "O180": 1.819, "O218": 1.846, "O184": 1.853, "O207": 2.024}, "iao_charge": 1.29, "iao_charge_in_the_clean_stack": 1.26}, {"atom": "O240", "bonds_angstrom": {"Al154": 1.76, "Al176": 1.769, "Zn64": 1.972}, "bond_angles_degrees": [114.0, 114.8, 130.5], "iao_charge": -1.03, "iao_charge_in_the_clean_stack": -1.01}, {"atom": "Al176", "bonds_angstrom": {"O241": 1.762, "O218": 1.765, "O240": 1.769, "O238": 1.828}, "bond_angles_degrees": [94.1, 96.0, 99.7, 103.5, 109.0, 151.1], "iao_charge": 1.25, "iao_charge_in_the_clean_stack": 1.25}], "new_bonds_angstrom": {"Al130–O220": 2.21, "Al131–H254": 1.63, "Al133–O222": 2.19, "Al136–O188": 2.0, "Al144–O200": 1.89, "Al148–O221": 1.9, "Al157–H254": 1.85, "Al165–O234": 2.28, "Al168–O244": 2.27}, "broken_bonds_angstrom": {"O127–Al131": 2.78, "Al142–O200": 3.0, "Al175–O240": 2.59, "Al176–O207": 2.57}, "largest_move_of_a_host_atom_angstrom": {"within 5 Å": 0.71, "beyond": 0.74}, "hirshfeld_spins": {"O127": 0.72, "O186": 0.14}, "hyperfine_couplings_MHz": [{"atom": "O127", "isotope": "O-17", "isotropic": -51.4, "principal_values": [-302.8, 73.7, 74.9]}, {"atom": "O186", "isotope": "O-17", "isotropic": -72.0, "principal_values": [-121.5, -47.4, -47.2]}, {"atom": "O214", "isotope": "O-17", "isotropic": -20.9, "principal_values": [-41.7, -10.5, -10.5]}, {"atom": "Al139", "isotope": "Al-27", "isotropic": 27.4, "principal_values": [23.0, 23.2, 35.9]}], "localised_orbitals": [{"eV": 2.39, "spin": "down", "filling": 0.0, "share_on_the_near_atoms": 0.88, "largest_shares": {"O127": 0.69, "O186": 0.13}}], "included_correction_for_periodic_images_eV": 0.0, "near_atoms_angstrom": {"H254": [0.0, 0.0, 0.0], "Al131": [-0.22, -0.96, 1.3], "Al157": [-0.95, -0.15, -1.58], "O187": [0.49, -1.16, -2.04], "O232": [-2.35, 0.21, -0.48], "O127": [2.18, 0.44, 1.16], "O180": [-0.75, -2.43, 0.34], "O186": [0.46, 0.37, 2.55], "O128": [-0.63, 1.5, -2.1], "O224": [-1.08, 2.71, 0.47], "O221": [1.27, -2.0, 1.84], "O248": [-1.73, -0.89, 2.3], "Al177": [-2.54, 1.84, 0.32], "Al150": [0.84, 2.44, -1.85], "O206": [2.17, 2.31, -0.79], "Al148": [2.87, -1.23, 1.15], "Al155": [1.73, 1.76, 2.28], "Al154": [0.76, -2.89, -1.83], "Al170": [0.47, -3.6, 0.96], "O119": [0.58, 3.03, 2.57], "O184": [-3.12, -2.47, -0.95], "Al175": [-2.1, -3.62, 0.09], "Al142": [-0.58, 3.97, 1.5], "O240": [-0.75, -3.76, -2.12], "O241": [0.37, 4.13, -2.06], "Zn64": [-2.09, -2.75, -3.14], "Al144": [1.33, -3.35, 3.39], "O244": [-2.99, -3.63, 1.67], "O207": [-0.66, -4.93, 0.61], "O200": [1.67, -4.52, 1.95], "Al145": [2.96, -4.36, 0.64], "Al176": [-1.16, 4.97, -1.86], "O223": [-1.42, 4.25, 3.07], "O218": [-2.61, -5.08, -0.91], "O238": [-2.05, 4.34, -3.33]}}, "change of HSE06's formation energy in a cell of twice the area, eV": 0.16, "higher_forms_without_the_electronic_search": {"HSE06": [{"eV_higher": 0.1, "net_spin_moment_mu_B": 1, "new_bonds_angstrom": {"Al144–O200": 1.93}, "broken_bonds_angstrom": {"Al145–O200": 2.91}}], "r²SCAN": [{"eV_higher": 0.07, "net_spin_moment_mu_B": 1, "new_bonds_angstrom": {"Al144–O200": 1.92}, "broken_bonds_angstrom": {"Al145–O200": 2.99}}]}}, {"charge": "−1", "formation_energy_eV": {"HSE06": 3.76, "HISS": 4.48, "r²SCAN": 2.8}, "in_HSE06": {"net_spin_moment_mu_B": 0, "atoms": [{"atom": "H254", "bonds_angstrom": {"Al131": 1.653, "Al157": 1.9}, "bond_angles_degrees": [121.1], "iao_charge": -0.26}, {"atom": "O127", "bonds_angstrom": {"Al155": 1.727, "Al148": 1.754, "Al167": 1.936}, "bond_angles_degrees": [96.3, 102.1, 147.7], "iao_charge": -0.92, "iao_charge_in_the_clean_stack": -0.88}, {"atom": "Al131", "bonds_angstrom": {"H254": 1.653, "O248": 1.828, "O180": 1.852, "O221": 1.88, "O186": 1.89}, "iao_charge": 1.18, "iao_charge_in_the_clean_stack": 1.33}, {"atom": "Al142", "bonds_angstrom": {"O224": 1.711, "O207": 1.775, "O223": 1.798, "O119": 1.816}, "bond_angles_degrees": [82.7, 100.2, 105.2, 106.3, 121.7, 142.2], "iao_charge": 1.37, "iao_charge_in_the_clean_stack": 1.33}, {"atom": "O200", "bonds_angstrom": {"Al170": 1.798, "Al145": 1.848, "Al144": 1.885}, "bond_angles_degrees": [89.2, 91.4, 126.8], "iao_charge": -0.9, "iao_charge_in_the_clean_stack": -0.89}, {"atom": "Al175", "bonds_angstrom": {"O244": 1.812, "O180": 1.825, "O184": 1.854, "O218": 1.855, "O207": 2.004}, "iao_charge": 1.29, "iao_charge_in_the_clean_stack": 1.26}, {"atom": "O240", "bonds_angstrom": {"Al154": 1.761, "Al176": 1.777, "Zn64": 1.967}, "bond_angles_degrees": [114.6, 115.6, 129.4], "iao_charge": -1.03, "iao_charge_in_the_clean_stack": -1.01}, {"atom": "Al176", "bonds_angstrom": {"O218": 1.765, "O241": 1.765, "O240": 1.777, "O238": 1.852}, "bond_angles_degrees": [94.0, 94.2, 98.4, 103.3, 106.2, 154.7], "iao_charge": 1.24, "iao_charge_in_the_clean_stack": 1.25}], "new_bonds_angstrom": {"O127–Al167": 1.94, "Al131–H254": 1.65, "Al133–O222": 2.18, "Al136–O188": 2.03, "Al144–O200": 1.88, "Al148–O221": 1.93, "Al157–H254": 1.9, "Al165–O234": 2.28, "Al168–O244": 2.17, "Al178–O215": 2.02}, "broken_bonds_angstrom": {"O127–Al131": 3.31, "Al142–O200": 2.96, "Al175–O240": 2.58, "Al176–O207": 2.46}, "largest_move_of_a_host_atom_angstrom": {"within 5 Å": 1.44, "beyond": 0.72}, "localised_orbitals": [{"eV": 0.1, "spin": "both", "filling": 1.0, "share_on_the_near_atoms": 0.72, "largest_shares": {"H254": 0.26, "O224": 0.1, "O187": 0.08, "O186": 0.05}}], "included_correction_for_periodic_images_eV": 0.1, "near_atoms_angstrom": {"H254": [0.13, -0.02, 0.0], "Al131": [-0.19, -0.95, 1.33], "Al157": [-0.92, -0.18, -1.58], "O232": [-2.3, 0.19, -0.47], "O187": [0.51, -1.2, -2.06], "O180": [-0.72, -2.42, 0.33], "O186": [0.37, 0.39, 2.53], "O128": [-0.6, 1.46, -2.13], "O224": [-1.06, 2.76, 0.38], "O221": [1.31, -1.98, 1.83], "O248": [-1.75, -0.91, 2.29], "Al177": [-2.51, 1.84, 0.31], "Al150": [0.85, 2.41, -1.81], "O206": [2.14, 2.21, -0.71], "O127": [2.77, 0.44, 1.77], "Al155": [1.71, 1.68, 2.35], "Al148": [2.96, -1.2, 1.19], "Al154": [0.78, -2.92, -1.84], "Al170": [0.5, -3.59, 0.94], "O119": [0.55, 2.99, 2.54], "O184": [-3.09, -2.48, -0.96], "Al175": [-2.06, -3.63, 0.08], "Al142": [-0.54, 3.97, 1.47], "O240": [-0.72, -3.79, -2.12], "O241": [0.41, 4.1, -2.04], "Zn64": [-2.08, -2.77, -3.12], "Al144": [1.34, -3.31, 3.37], "O244": [-2.91, -3.7, 1.68], "O207": [-0.62, -4.94, 0.55], "Al167": [3.99, 0.48, 3.27], "O200": [1.65, -4.52, 1.96], "Al145": [2.96, -4.4, 0.66], "Al176": [-1.13, 4.93, -1.79], "O223": [-1.4, 4.28, 3.02], "O238": [-2.02, 4.31, -3.3], "O218": [-2.6, -5.1, -0.92]}}, "higher_forms_without_the_electronic_search": {"r²SCAN": [{"eV_higher": 0.21, "net_spin_moment_mu_B": 0, "new_bonds_angstrom": {"Al144–O200": 1.9, "Al148–H254": 1.78, "Al154–O180": 2.13, "Al154–H254": 1.81}, "broken_bonds_angstrom": {"Al145–O200": 2.99}}, {"eV_higher": 1.04, "net_spin_moment_mu_B": 0, "new_bonds_angstrom": {"Zn58–H254": 1.72, "Al136–H254": 1.73, "Al157–H254": 1.81}}, {"eV_higher": 1.58, "net_spin_moment_mu_B": 0, "new_bonds_angstrom": {"Zn57–H254": 1.54, "Al135–H254": 1.89, "Al143–H254": 1.78, "Al146–O209": 2.16, "Al154–O180": 2.25, "Al178–O246": 2.02}, "broken_bonds_angstrom": {"Zn57–O120": 2.92, "Al164–O209": 2.36, "Al176–O207": 2.99}}, {"eV_higher": 1.75, "net_spin_moment_mu_B": 0, "new_bonds_angstrom": {"Al136–H254": 1.72, "Al154–O180": 1.88, "Al175–H254": 1.66}, "broken_bonds_angstrom": {"Al175–O180": 2.98, "Al176–O207": 2.75}}, {"eV_higher": 1.82, "net_spin_moment_mu_B": 0, "new_bonds_angstrom": {"Zn64–H254": 1.72, "Al157–H254": 1.61}, "broken_bonds_angstrom": {"Al176–O207": 2.55}}]}}], "agreement_of_the_functionals": {"formation_energies_of_one_sign": "3 of 3"}, "run_times": ["r²SCAN relaxation in our DFT code, 28 runs (253 to 254 atoms): 69 to 1,160 s each on 16 vCPUs (AMD EPYC, AMD EPYC 9755, Intel Xeon, Intel Xeon 6975P-C).", "search of the defect's forms with the learned potential PET-MAD, 2 runs (254 atoms): 314 to 352 s each on 16 vCPUs (Intel Xeon).", "r²SCAN single point with a search for lower states in our DFT code, 7 runs (253 to 254 atoms): 106 to 379 s each on 16 vCPUs (AMD EPYC, Intel Xeon).", "r²SCAN rough single points on the proposed forms in our DFT code, 6 runs (254 atoms): 82 to 179 s each on 16 vCPUs (AMD EPYC, Intel Xeon).", "relaxations with a learned potential, and not DFT, 6 runs (254 atoms): 12 to 26 s each on one shared H100.", "HSE06 relaxation in our DFT code, 5 runs (253 to 254 atoms): 286 to 781 s each on 16 vCPUs (AMD EPYC, Intel Xeon).", "HSE06 single point with a search for lower states in our DFT code (253 atoms): 45 s on one H200.", "HSE06 single point with a search for lower states in our DFT code, 3 runs (254 atoms): 568 to 737 s each on 32 vCPUs (AMD EPYC).", "HISS single point with a search for lower states in our DFT code, 3 runs (254 atoms): 48 to 55 s each on one H100.", "HISS single point with a search for lower states in our DFT code (253 atoms): 56 s on one H200.", "TASK single point with a search for lower states in our DFT code, 3 runs (254 atoms): 12 to 14 s each on one H100.", "TASK single point with a search for lower states in our DFT code (253 atoms): 144 s on 16 vCPUs (AMD EPYC).", "HSE06 single point with a search for lower states in our DFT code, 2 runs (254 atoms): 86 to 129 s each on one H100.", "r²SCAN relaxation in our DFT code (253 atoms): 12 s on one H100.", "HSE06 relaxation in our DFT code (506 atoms): 1,159 s on 60 vCPUs (Intel Xeon).", "HSE06 relaxation in our DFT code, 3 runs (507 atoms): 40 to 97 s each on one H100."]}